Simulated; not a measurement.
{"material": "amorphous Ga₀.₆In₀.₄O₁.₅ on GaN", "family": "amorphous insulators on GaN and silicon carbide", "design": {"channel": "GaN", "host": "Ga", "guest": "In", "share": 0.4, "nitrogen": 0}, "what": "one cell of amorphous Ga₀.₆In₀.₄O₁.₅", "formula": "Ga29In19O72", "method": "Quenched from the melt with the learned potential PET-MAD, which also gave the vibrations, and relaxed with its cell in r²SCAN (our DFT code). The gap with vibrations is from one snapshot, so its difference from the gap at rest is noisy. A gap is at Γ. It passes over one filled level for every 20 anions, and up to as many empty ones that are spread over fewer than ten atoms. The optical permittivity is from r²SCAN in VASP.", "check_against_measurements": {"summary": "Barriers for holes were compared with 18 photoemission values from three groups, mostly of simple oxides on GaN. A change of insulator within one group's values was 0.63 eV off, against 1.03 eV for predicting no change, but among the metal oxides alone it was hardly better than predicting no change. Barriers for electrons failed the same check (1.6 eV off, no better than no change), and oxynitrides, the interface's own dipole and the other properties are unchecked.", "properties": {"barrier for holes": {"bar": "missed, with an error in a change of 0.63 eV, where 0.5 was allowed and predicting no change gives 1.03", "least_change_taken_as_resolved": "0.65 eV"}}, "failed": {"barrier for electrons": "an error in a change of 1.63 eV, against a bar of 0.50 and 1.60 for predicting no change"}}, "known_limit": "Against 12 measured cases on GaN and SiC, ten of this method's conduction edges were within about 0.8 eV, as often high as low. MgO's was about 3 eV too low, and that of an oxide of Al and Ti 1.5 eV too high. So a change in the barrier for electrons between insulators was no better than predicting none.", "caveats": ["By our own rule, a cell is partly crystallised if its cations' strongest Bragg peak is over half a perfect crystal's. Glassy ones have 0.15 to 0.4 of it, and some lie between.", "The hybrid's gaps of these glasses can miss those of real films by about 2 eV either way. Silica's is 9.9 eV against a measured 8.9 (Afanas'ev and Stesmans, 2000), and MgO's barriers on GaN are 2.3 eV for holes and 0.1 for electrons, against a measured 1.2 and 2.8 (Supardan and colleagues, 2019)."], "quench_ps": 14.4, "partly_crystallised": false, "density_g_cm3": 5.547, "optical_permittivity_zz": 3.774, "gap_ev": {"r2scan": 1.909, "hse06": 2.973, "dielectric_dependent_pbe0": 3.847, "dielectric_dependent_pbe0_with_vibrations": 3.46}, "cations": {"Ga": {"anions_around": 4.345, "median_bond_angstrom": 1.863}, "In": {"anions_around": 5.316, "median_bond_angstrom": 2.143}}, "largest_force_left_ev_angstrom": 0.045, "structure_from_learned_potential": {"lattice_angstrom": [[11.685, 0.0, 0.0], [0.0, 11.685, 0.0], [0.0, 0.0, 11.685]], "sites_fractional": [["Ga", 0.4224, 0.2336, 0.6089], ["O", 0.57, 0.8179, 0.0363], ["Ga", 0.0947, 0.6999, 0.8861], ["O", 0.0113, 0.6805, 0.0187], ["O", 0.6638, 0.3281, 0.0666], ["O", 0.2157, 0.9937, 0.4776], ["O", 0.7787, 0.1324, 0.1086], ["Ga", 0.8594, 0.7285, 0.4822], ["O", 0.7775, 0.9441, 0.2587], ["Ga", 0.5525, 0.1912, 0.8595], ["O", 0.7349, 0.9455, 0.914], ["In", 0.7858, 0.3356, 0.9321], ["O", 0.3197, 0.3902, 0.3363], ["O", 0.4858, 0.1385, 0.7236], ["In", 0.874, 0.5642, 0.7761], ["O", 0.1445, 0.8313, 0.2416], ["O", 0.4012, 0.9375, 0.5831], ["O", 0.8738, 0.6965, 0.6359], ["O", 0.7077, 0.1833, 0.8669], ["O", 0.2579, 0.974, 0.7791], ["O", 0.02, 0.3827, 0.2681], ["O", 0.7896, 0.7151, 0.8563], ["O", 0.2448, 0.4287, 0.8744], ["O", 0.1869, 0.189, 0.3317], ["O", 0.4852, 0.328, 0.889], ["Ga", 0.2521, 0.8989, 0.6301], ["In", 0.9883, 0.5197, 0.0997], ["O", 0.2378, 0.7064, 0.9502], ["Ga", 0.3472, 0.2226, 0.2919], ["Ga", 0.6651, 0.8604, 0.1679], ["In", 0.0998, 0.2463, 0.1799], ["In", 0.1877, 0.1736, 0.5076], ["In", 0.3271, 0.8477, 0.8901], ["O", 0.7721, 0.6134, 0.4047], ["O", 0.4155, 0.5748, 0.7601], ["O", 0.1037, 0.8422, 0.623], ["Ga", 0.5813, 0.9487, 0.9488], ["In", 0.8928, 0.8167, 0.9817], ["O", 0.8543, 0.5426, 0.2119], ["O", 0.9174, 0.4611, 0.6266], ["O", 0.1212, 0.5982, 0.2214], ["Ga", 0.4159, 0.9327, 0.1927], ["Ga", 0.1165, 0.3362, 0.8997], ["O", 0.9216, 0.9796, 0.037], ["In", 0.663, 0.6774, 0.9821], ["O", 0.6401, 0.7718, 0.3004], ["O", 0.3333, 0.8703, 0.0755], ["O", 0.5632, 0.9864, 0.1755], ["Ga", 0.8112, 0.0798, 0.9569], ["O", 0.9642, 0.7908, 0.3925], ["Ga", 0.7347, 0.6448, 0.2384], ["O", 0.5482, 0.0012, 0.415], ["O", 0.0749, 0.3664, 0.046], ["O", 0.7615, 0.3566, 0.428], ["Ga", 0.5021, 0.9836, 0.6932], ["Ga", 0.5995, 0.1494, 0.4167], ["Ga", 0.0152, 0.9227, 0.7234], ["In", 0.7747, 0.3562, 0.6081], ["Ga", 0.4179, 0.4928, 0.2599], ["Ga", 0.3869, 0.9966, 0.4298], ["O", 0.3046, 0.768, 0.7116], ["O", 0.6547, 0.9765, 0.6719], ["Ga", 0.4371, 0.6992, 0.6669], ["Ga", 0.3489, 0.7173, 0.3883], ["Ga", 0.6041, 0.3995, 0.4472], ["O", 0.4199, 0.3797, 0.6607], ["O", 0.2079, 0.2039, 0.9162], ["O", 0.9178, 0.1953, 0.9122], ["O", 0.632, 0.4885, 0.5791], ["O", 0.1928, 0.4982, 0.6243], ["O", 0.3547, 0.6376, 0.2513], ["O", 0.0192, 0.0889, 0.2285], ["O", 0.0617, 0.0785, 0.7274], ["O", 0.521, 0.0943, 0.9824], ["O", 0.2036, 0.7028, 0.4478], ["O", 0.6258, 0.5856, 0.1383], ["O", 0.87, 0.9478, 0.6748], ["O", 0.3782, 0.1681, 0.4651], ["In", 0.1542, 0.4473, 0.3693], ["Ga", 0.7754, 0.0566, 0.6073], ["O", 0.032, 0.5615, 0.4426], ["In", 0.1036, 0.6617, 0.5985], ["In", 0.3417, 0.3253, 0.9952], ["In", 0.742, 0.8157, 0.7047], ["O", 0.283, 0.2477, 0.1421], ["O", 0.7278, 0.8196, 0.5065], ["In", 0.8891, 0.4656, 0.3683], ["In", 0.6166, 0.6559, 0.4901], ["O", 0.5947, 0.7143, 0.6718], ["O", 0.4877, 0.9009, 0.8289], ["O", 0.0535, 0.6091, 0.7678], ["O", 0.5783, 0.2613, 0.5278], ["O", 0.8887, 0.4793, 0.9412], ["O", 0.089, 0.3212, 0.5], ["O", 0.8434, 0.1938, 0.6491], ["O", 0.2641, 0.2031, 0.6633], ["O", 0.7785, 0.755, 0.1107], ["Ga", 0.6903, 0.9231, 0.3931], ["Ga", 0.8816, 0.0314, 0.1812], ["O", 0.4409, 0.6741, 0.5073], ["O", 0.3853, 0.8591, 0.3359], ["In", 0.235, 0.7194, 0.1311], ["O", 0.5457, 0.5038, 0.3521], ["Ga", 0.21, 0.1213, 0.7858], ["O", 0.0269, 0.8438, 0.857], ["Ga", 0.083, 0.71, 0.336], ["Ga", 0.9529, 0.1876, 0.7608], ["In", 0.1608, 0.9975, 0.2976], ["Ga", 0.0634, 0.4053, 0.6282], ["O", 0.3409, 0.0526, 0.2689], ["O", 0.5978, 0.5301, 0.9195], ["O", 0.5296, 0.2223, 0.2871], ["O", 0.7344, 0.4149, 0.7718], ["O", 0.4321, 0.4368, 0.1123], ["Ga", 0.5781, 0.4574, 0.0594], ["In", 0.5583, 0.4648, 0.7556], ["O", 0.7438, 0.0756, 0.4539], ["In", 0.6064, 0.1659, 0.1335], ["Ga", 0.3051, 0.4654, 0.7317], ["O", 0.0458, 0.3182, 0.7609]]}, "structure_after_r2scan": {"lattice_angstrom": [[11.907, -0.077, -0.002], [-0.077, 11.739, 0.249], [-0.002, 0.249, 11.475]], "sites_fractional": [["Ga", 0.423, 0.2355, 0.6062], ["O", 0.5645, 0.8117, 0.0439], ["Ga", 0.0871, 0.7078, 0.8914], ["O", 0.0032, 0.6777, 0.0228], ["O", 0.6643, 0.323, 0.0628], ["O", 0.2204, 0.9955, 0.4812], ["O", 0.7771, 0.1281, 0.1085], ["Ga", 0.8595, 0.7283, 0.4827], ["O", 0.7708, 0.939, 0.2666], ["Ga", 0.5531, 0.1904, 0.8574], ["O", 0.7269, 0.9449, 0.9159], ["In", 0.7882, 0.3303, 0.9309], ["O", 0.3171, 0.3866, 0.3302], ["O", 0.4887, 0.1373, 0.7213], ["In", 0.8762, 0.569, 0.7765], ["O", 0.1485, 0.8288, 0.2467], ["O", 0.404, 0.939, 0.5857], ["O", 0.8534, 0.6957, 0.6405], ["O", 0.7052, 0.1822, 0.8647], ["O", 0.2568, 0.972, 0.78], ["O", 0.0181, 0.3802, 0.2617], ["O", 0.7872, 0.7174, 0.8615], ["O", 0.2517, 0.4235, 0.8736], ["O", 0.1829, 0.1805, 0.3301], ["O", 0.4876, 0.3252, 0.8868], ["Ga", 0.2516, 0.9081, 0.6281], ["In", 0.986, 0.5106, 0.0988], ["O", 0.2305, 0.7128, 0.951], ["Ga", 0.3443, 0.2215, 0.2899], ["Ga", 0.657, 0.8497, 0.1823], ["In", 0.095, 0.2422, 0.1795], ["In", 0.1893, 0.1762, 0.5087], ["In", 0.3282, 0.8497, 0.8938], ["O", 0.7783, 0.6125, 0.4071], ["O", 0.4148, 0.5741, 0.7565], ["O", 0.1039, 0.849, 0.6258], ["Ga", 0.5774, 0.945, 0.9549], ["In", 0.8862, 0.8134, 0.9867], ["O", 0.8549, 0.5385, 0.2105], ["O", 0.9207, 0.4641, 0.6277], ["O", 0.1232, 0.5973, 0.2221], ["Ga", 0.4145, 0.9339, 0.1939], ["Ga", 0.1237, 0.3329, 0.8966], ["O", 0.9139, 0.975, 0.0391], ["In", 0.6576, 0.6788, 0.9832], ["O", 0.6272, 0.7414, 0.3002], ["O", 0.3327, 0.8724, 0.0769], ["O", 0.5628, 0.9793, 0.1791], ["Ga", 0.8064, 0.0759, 0.955], ["O", 0.9699, 0.788, 0.3958], ["Ga", 0.7339, 0.6329, 0.2384], ["O", 0.5512, 0.0096, 0.4199], ["O", 0.0739, 0.3626, 0.0405], ["O", 0.7603, 0.3626, 0.4318], ["Ga", 0.5065, 0.9846, 0.692], ["Ga", 0.595, 0.1606, 0.4157], ["Ga", 0.0124, 0.9266, 0.7204], ["In", 0.7772, 0.3643, 0.613], ["Ga", 0.419, 0.4904, 0.256], ["Ga", 0.3909, 0.9977, 0.4291], ["O", 0.2981, 0.7633, 0.6969], ["O", 0.656, 0.9792, 0.6675], ["Ga", 0.4363, 0.7012, 0.6611], ["Ga", 0.3506, 0.7134, 0.3863], ["Ga", 0.6067, 0.4078, 0.4508], ["O", 0.4228, 0.3805, 0.6556], ["O", 0.2066, 0.1979, 0.9176], ["O", 0.9144, 0.1913, 0.9096], ["O", 0.633, 0.4979, 0.5783], ["O", 0.1964, 0.5012, 0.6284], ["O", 0.3542, 0.6347, 0.2495], ["O", 0.0146, 0.0814, 0.23], ["O", 0.0639, 0.0817, 0.7226], ["O", 0.5193, 0.0899, 0.9831], ["O", 0.208, 0.7017, 0.4496], ["O", 0.6334, 0.5713, 0.1339], ["O", 0.8687, 0.9525, 0.6739], ["O", 0.3781, 0.1704, 0.4606], ["In", 0.1555, 0.4489, 0.3548], ["Ga", 0.7766, 0.0675, 0.6147], ["O", 0.0375, 0.5536, 0.4372], ["In", 0.1457, 0.6739, 0.6203], ["In", 0.3468, 0.3219, 0.9946], ["In", 0.7383, 0.8175, 0.7035], ["O", 0.2784, 0.2465, 0.1408], ["O", 0.7323, 0.8251, 0.4997], ["In", 0.8938, 0.4666, 0.3719], ["In", 0.6167, 0.6668, 0.4793], ["O", 0.5885, 0.7262, 0.6652], ["O", 0.486, 0.8988, 0.8308], ["O", 0.054, 0.6186, 0.7707], ["O", 0.5742, 0.2664, 0.527], ["O", 0.8891, 0.4752, 0.9398], ["O", 0.0985, 0.3256, 0.4975], ["O", 0.8475, 0.2014, 0.6505], ["O", 0.2701, 0.2009, 0.6633], ["O", 0.7712, 0.7557, 0.1185], ["Ga", 0.697, 0.9486, 0.407], ["Ga", 0.8774, 0.026, 0.1836], ["O", 0.4417, 0.6662, 0.5044], ["O", 0.391, 0.8585, 0.3409], ["In", 0.2335, 0.721, 0.1348], ["O", 0.5431, 0.5022, 0.3479], ["Ga", 0.2091, 0.1184, 0.7876], ["O", 0.0196, 0.8488, 0.8606], ["Ga", 0.0828, 0.7023, 0.3441], ["Ga", 0.9605, 0.1915, 0.759], ["In", 0.1591, 0.9932, 0.3007], ["Ga", 0.065, 0.4152, 0.6185], ["O", 0.3412, 0.0517, 0.2688], ["O", 0.5932, 0.5351, 0.914], ["O", 0.5276, 0.2213, 0.2788], ["O", 0.7323, 0.4176, 0.7741], ["O", 0.4352, 0.4339, 0.1087], ["Ga", 0.5798, 0.4505, 0.0537], ["In", 0.559, 0.4694, 0.7521], ["O", 0.7432, 0.0944, 0.4567], ["In", 0.6075, 0.1599, 0.132], ["Ga", 0.3117, 0.4603, 0.7281], ["O", 0.0536, 0.3195, 0.7558]]}, "run_times": ["r²SCAN and HSE06 on the channel's crystal in our DFT code (4 atoms): 11 s on 16 vCPUs (Intel Xeon).", "melt, quench and vibrations of the glass with PET-MAD, 6 runs (120 atoms): 1,058 to 2,500 s each on 4 vCPUs (AMD EPYC, Intel Xeon).", "r²SCAN relaxation of the glass in our DFT code, 6 runs (120 atoms): 243 to 666 s each on 16 vCPUs (Intel Xeon).", "levels of the glass in our DFT code, once with HSE06 and twice with dielectric-dependent PBE0, 6 runs (120 atoms): 557 to 1,065 s each on 16 vCPUs (Intel Xeon).", "melt and quench of the insulator on the channel with PET-MAD, 10 runs (302 atoms): 634 to 1,747 s each on 16 vCPUs (AMD EPYC, Intel Xeon).", "r²SCAN relaxation of the stack in our DFT code, 10 runs (392 atoms): 333 to 2,398 s each on 16 vCPUs (Intel Xeon)."]}